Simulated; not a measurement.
{"formula": "Y2(CN2)3", "space_group": "C2/m", "property": "vacancy", "of": {"defect": "Y vacancy", "charge": 0}, "method": {"name": "r²SCAN supercell, relaxed in a fixed cell", "program": "dft", "known_error": "In 25 pure metals the vacancy's energy was 0.3 eV from the measured one on average and up to 1.1 eV off, and five vacancies other than O's in compounds with a gap were 0.2 to 1.1 eV too low; no alloy or metallic compound was checked, and of magnetic compounds only two oxides, whose O vacancies were 0.3 and 0.9 eV too high."}, "notes": ["It is in a supercell of 66 atoms that repeats every 10.1 Å.", "In the compound the chemical potential of Y is at most its element's, and wherever it is lower, the vacancy costs less by as much.", "Only the neutral defect was calculated, though in a crystal with a gap a charged one may cost less.", "The remaining notes are on the crystal's structure and ground state.", "The gap in r²SCAN is typically 20 to 30% too narrow, by our tests."], "caution": "Some of these results are doubtful; see the notes after them.", "structure": {"cell": {"a": 14.299, "b": 3.779, "c": 5.22, "beta": 95.95}, "sites": [["Y", "4i", 0.1342, 0, 0.5704], ["C", "2a", 0, 0, 0], ["C", "4i", 0.3284, 0, 0.9057], ["N", "4i", 0.0118, 0, 0.2354], ["N", "4i", 0.31, 0, 0.6682], ["N", "4i", 0.3434, 0, 0.1377]], "relaxed_in": "r²SCAN", "starting_structure": "a calculated one from the Materials Cloud three-dimensional crystals database, as copied in the data set Massive Atomic Diversity"}, "values": {"formation_energy_with_its_atom_put_in_its_element_eV": 11.24, "the_same_with_no_atom_moved_eV": 12.69, "element_as": "hcp Y (space group P6_3/mmc, ferromagnetic in r²SCAN, unlike the real metal; the moments lower that metal by about 40 meV per Y atom)", "change_of_net_moment_muB": null}, "ground_state": {"method": "r²SCAN", "program": "dft", "energy_above_hull_meV_per_atom": 0, "magnetic_order": "none"}, "notes_on_the_results": {"notes": ["Relaxing moves the nearest atoms: 7 N by 0.18 to 0.31 Å outwards.", "It has no moment in this cell, where both spins share an odd number of electrons equally, though a lone vacancy would have at least one unpaired. A state with 3.0 μB lies 0.44 eV lower in this cell. It was set aside, since it lies higher once each has its estimated correction for band filling. That estimate is rough for such a vacancy, so its moment is unsure. The crystal's gap in r²SCAN is 2.78 eV, and the vacancy leaves 3.0 holes in the valence band or near it. Electrons or holes crowd the band of so small a cell, and an estimate of that, 0.72 eV, has been taken off the energy. Even so, the vacancy's energy can lie 0.5 eV from a lone one's.", "Many real oxides, nitrides and halides trap a hole on one or two anions beside a cation's vacancy, and a functional without exact exchange tends to spread it. So such a vacancy's empty levels may lie much deeper in the gap, and nothing here shows that it is a shallow acceptor.", "A learned potential (PET-OMat) gave DFT its first guess. It also pushed the atoms around this vacancy to look for other minima, and the lowest that it reached in that way led DFT to a higher form. From the undistorted crystal, DFT reached the same energy. Four further starting structures for DFT had a new bond between two of the vacancy's anions. Those gave no clearly lower form. Also relaxed: the same site from a pushed guess, 0.74 eV higher (its largest move is N's 1.19 Å and its shortest new contact is N–N at 1.48 Å); the same site from a starting structure with bonded anions, 0.86 eV higher (its largest move is N's 2.31 Å and its shortest new contact is N–N at 1.09 Å); the same site from a starting structure with bonded anions, 1.09 eV higher (its largest move is N's 2.14 Å and its shortest new contact is N–N at 1.37 Å); the same site from a starting structure with bonded anions, 1.66 eV higher."]}, "run_times": {"this_property": ["The learned potential PET-OMat, relaxations of a supercell with a vacancy (65 atoms, 1 defect position): 85 s on 16 vCPUs (Intel Xeon).", "r²SCAN relaxation in a fixed cell, 15 runs (9 k-points): from 21 s (65 atoms, 6 steps) to 2.1 min (65 atoms, 43 steps) on 16 vCPUs (AMD EPYC), summing to 11 min.", "r²SCAN single point, 17 runs (65 atoms): from 15 s (9 k-points) to 68 s (24 k-points, spin-polarised) on 16 vCPUs (AMD EPYC), summing to 7.4 min.", "r²SCAN single point, 2 runs (11 atoms): 9 s (54 k-points) and 17 s (144 k-points) on 4 vCPUs (AMD EPYC).", "Together these used 5.4 vCPU-hours.", "Its runs, timed or not, include those on the perfect crystal, but not any shared ones behind its element's energy."]}}